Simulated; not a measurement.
{"material": "amorphous In₃₃Ga₂₆Sn₂₂Zn₁₉ oxide", "nominal_atomic_percent": {"Ga": 10.34, "In": 13.12, "O": 60.24, "Sn": 8.75, "Zn": 7.55}, "how_its_cells_were_made": "The learned potential PET-MAD-S 1.6 cooled 6 melts of about 102 atoms (starting temperature 3500 to 4100 K) at 78 to 270 K/ps, with its pressure corrected to DFT's, to 45% of their starting temperature, and then to 300 K in a few ps. VASP, in r²SCAN+rVV10 without spin, then relaxed each glass's atoms and volume at 0 K. Springs kept the hot anions from pairing. So fast a quench leaves more disorder than a real glass has, and the composition may really crystallise or unmix.", "cells": 6, "density": {"method": "The volume that VASP's r²SCAN+rVV10 gave after the learned potential's quench.", "known_error": "It was 4% from the measured density (root mean square) in 45 oxide glasses and dense films.", "g_per_cm3": 6.22}, "thermal_conductivity": {"method": "Calculated by the harmonic theory of Allen and Feldman, in r²SCAN+rVV10 without spin, by our plane-wave PAW DFT code. That relaxed each cell's atoms again at its volume, to 0.003 eV/Å, and found its force constants by perturbation theory, at 500 eV and Γ. They were interpolated to 4×4×4 wavevectors, with the long-ranged forces of the Born charges. A mode's diffusivity sums its couplings to the others by the heat flux, and we gave that sum's delta function a Gaussian's standard deviation of 0.98 to 1 meV, which is four spacings of the lower half of the modes. The modes have Bose–Einstein statistics, and the structure is frozen at every temperature. Anharmonicity, the long free paths of sound waves, any electrons' heat and a film's interfaces are left out.", "known_error": "It usually reads low, and it failed its check on films. For about 55 bulk oxide glasses at room temperature, it gave a median 0.8 of the measured value, and 0.65 to 1.1 for eight in ten. About a quarter of those were measured as diffusivities, which we multiplied by our own heat capacities. For 19 oxide and nitride films the median was 0.8 too, but that range was 0.5 to 1.6, and it predicted the changes between one laboratory's films no better than assuming none. In–Zn and In–Ga–Zn oxides read 0.45 to 0.75, and no oxide of Hf or Zr could be checked. Other temperatures are nearly unchecked, and the cold values can be much lower still, as Si₃N₄'s was at 100 K.", "numerical_tests": "In tests on three to fourteen oxide cells each, other k-points, a higher cutoff or HSE06 moved the value at 300 K by under 2%. Twice the atoms moved Al₂O₃'s by 2%, and SiO₂'s by −1 ± 8%. VASP's force constants, with our own sum, agreed within 3% in two cells.", "cautions": ["Some of these results are doubtful; see the notes after them."], "at_300_k_w_per_m_k": 0.79, "its_standard_error_over_the_cells": 0.02, "by_cell_at_300_k_w_per_m_k": {"1": 0.799, "2": 0.779, "3": 0.869, "4": 0.821, "5": 0.744, "6": 0.729}, "thermal_diffusivity_at_300_k_mm2_per_s": 0.312, "by_temperature_w_per_m_k": {"100 K": 0.444, "150 K": 0.583, "200 K": 0.679, "250 K": 0.744, "300 K": 0.79, "400 K": 0.846, "500 K": 0.876, "600 K": 0.894}, "notes_on_the_results": {"cautions": ["In cell 3, the Bragg reflections are near or over our limit for a glass, so there may be some crystalline order."]}}, "minimum_thermal_conductivity": {"method": "Cahill and Pohl's formula, for comparison, with the speeds of sound from Voigt's averages of VASP's r²SCAN+rVV10 elastic constants. For those a learned potential proposed how the ions follow a strain.", "known_error": "For about 75 oxides and nitrides, the value at 300 K was a median 1.0 times the measured one, and 0.7 to 1.6 for eight in ten. Such cells' Young's moduli average about a fifth under the measured ones, so the speeds are probably a tenth low.", "longitudinal_and_transverse_speeds_km_per_s": [5.05, 2.56], "at_300_k_w_per_m_k": 0.93, "at_high_temperature_w_per_m_k": 1.0}, "thermodynamics": {"method": "Our harmonic sums over the same r²SCAN+rVV10 modes of our DFT code, at constant volume.", "known_error": "They weren't checked against measurements. They leave out anharmonicity, expansion, the glass transition and the configurational entropy.", "heat_capacity_j_per_g_k": {"100 K": 0.181, "150 K": 0.263, "200 K": 0.326, "250 K": 0.373, "300 K": 0.408, "400 K": 0.451, "500 K": 0.475, "600 K": 0.49}, "vibrational_entropy_at_300_k_j_per_k_and_mole_of_atoms": 21.3, "zero_point_energy_mev_per_atom": 64.6}, "vibrations": {"method": "Our sums over the same harmonic r²SCAN+rVV10 modes and Allen–Feldman diffusivities of our DFT code, with the cells pooled. A participation ratio is 1 where all atoms share a mode's energy equally.", "known_error": "They weren't checked against measurements. In four cells of various glasses, VASP's wavenumbers agreed within about 5 cm⁻¹ (root mean square). So small a cell describes the lowest band poorly, and overstates a localised mode's participation ratio.", "columns": ["per cent of the modes", "their mean diffusivity in mm²/s", "per cent of the conductivity at 300 K", "their mean participation ratio at Γ", "per cent of the infrared intensity at Γ, by the Born charges of every cell"], "by_wavenumber_per_cm": {"0 to 50": [1.8, 0.86, 6.6, 0.17, 0.2], "50 to 100": [8.8, 0.468, 16.8, 0.27, 1.2], "100 to 150": [11.5, 0.397, 18.3, 0.33, 2.3], "150 to 200": [10.0, 0.372, 14.5, 0.38, 4.9], "200 to 250": [8.9, 0.306, 10.2, 0.39, 5.9], "250 to 300": [7.9, 0.24, 6.8, 0.38, 7.4], "300 to 350": [6.5, 0.212, 4.7, 0.32, 8.3], "350 to 400": [5.4, 0.195, 3.4, 0.25, 10.5], "400 to 450": [5.7, 0.221, 3.7, 0.23, 13.3], "450 to 500": [6.1, 0.251, 4.2, 0.25, 13.4], "500 to 550": [6.1, 0.243, 3.7, 0.26, 10.9], "550 to 600": [5.7, 0.225, 2.9, 0.24, 7.8], "600 to 650": [5.3, 0.196, 2.2, 0.19, 6.0], "650 to 700": [4.8, 0.143, 1.3, 0.15, 3.6], "700 to 750": [3.2, 0.082, 0.4, 0.09, 2.3], "750 to 800": [2.1, 0.045, 0.1, 0.05, 1.9], "800 to 850": [0.3, 0.008, 0.0, 0.03, 0.1]}}, "dielectric_response": {"method": "Perturbation theory in r²SCAN+rVV10 by our DFT code, on a shifted 2×2×2 mesh, with the ions' part from the harmonic modes at Γ. One soft mode can dominate that part in a cell, so these are medians over every cell.", "known_error": "These weren't themselves checked against measurements. In 356 oxide cells both constants were a median 2% above those of a method in VASP, whose static constant erred by about 25% against measured oxides. That one was 1.6 to 1.8 times too high for five of nine films with much La or Zr, and only 0.4 to 0.6 of the four highest measured constants, those of Nb₂O₅, SrTa₂O₆, LaLuO₃ and a bismuth borate.", "electronic_dielectric_constant": 4.16, "static_dielectric_constant": 15.2, "mean_born_charges_e": {"Ga": 2.97, "In": 3.27, "O": -2.07, "Sn": 3.98, "Zn": 2.19}}, "notes_on_the_results": {"remarks": ["1 of the 6 melts showed Bragg peaks at first, and ended amorphous only when cooled again, faster."]}, "run_times": ["r²SCAN+rVV10 relaxation, perturbation theory with a field and Allen–Feldman sums in our DFT code, 6 runs (101 to 103 atoms): 666 to 842 s each on 16 vCPUs (AMD EPYC)."]}